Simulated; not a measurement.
{"material": "amorphous SiO₂/largely crystalline HfO₂ with an oxide layer of 50% Ag and 50% Dy", "family": "dipole layers between amorphous silica and largely crystalline hafnia", "design": {"dopant": "Ag", "codopant": "Dy", "share": 50}, "added_cations_1e14_per_cm2": {"Ag": 3.63, "Dy": 3.63}, "method": "Learned potentials made this structure. NEP89 quenched the two films, and PET-MAD relaxed them, and then, with every mass set to 25 u, melted the middle of the stack at 5000 K, held it at 3200 K for 4.5 ps, cooled it to 1400 K in 9 ps and then to 100 K, and relaxed it. r²SCAN in our DFT code at 500 eV (PAW, Γ point, dipole correction) then relaxed it for up to 12 steps, towards 0.12 eV/Å. Atoms tagged 0 stayed where the potentials put them, and those tagged 2 moved as one body. The undoped stacks' and crystalline oxides' values were calculated beforehand in our DFT code, with the same PAW files. A threshold shift is the vacuum step of a blank, which is the same stack with a layer of HfO₂, less this stack's. The learned potential is poor for open 4f shells, so it melted Y in place of Dy, and only the DFT relaxation tells the two apart. There Dy is trivalent, with its 4f electrons held in the core, so their levels are left out of the gap.", "check_against_measurements": "This method missed its check: for six elements, differences between mean shifts were 0.32 V off, where 0.25 was allowed and predicting no change gives 0.44. That supports a large change's direction, and not its size. The other quantities are unchecked. No measured shift was compared for Ag. Measured with Dy alone, in other stacks: about −0.25 V from a 1 nm cap, of which an unknown share reached the interface (Van Elshocht et al., Journal of Vacuum Science and Technology B 27, 209, 2009).", "limits": "There is no silicon channel, gate metal or fixed charge, and the layer was put at the interface by hand. The potentials have no explicit long-range electrostatics. PET-MAD's energies favour large dipoles more than r²SCAN's do, so it probably exaggerates differences between layers. The slab's free faces can set its gap. The melt's height is fixed by an assumed volume for each oxide, which the added thickness mostly repeats.", "note": "This is one small glass. Its step scatters from glass to glass by 0.6 to 1.2 V, depending on the layer, so only the mean of many is a prediction. A state's shares are as our DFT code divides it among the atoms, and another division would give other shares.", "caution": "Some of these results are doubtful; see the notes after them.", "zero_of_the_shifts": "The blank only adds HfO₂ to HfO₂, which should shift nothing, yet its vacuum step lies 0.26 ± 0.05 V from that of the stack with no layer, for an unknown cause. So the zero of these shifts is unsure by about that much, and those from the blank were mostly more negative than the measured ones.", "threshold_shift_of_all_cells_V": {"mean": -0.834, "standard_error": 0.084, "cells": 120, "mean_from_the_stack_with_no_layer": -0.566}, "r2SCAN": {"vacuum_step_hafnia_less_silica_eV": 0.457, "slab_gap_eV": 1.839, "highest_filled_state_shares": {"O": 0.6, "Si": 0.0, "Hf": 0.01, "Ag": 0.37, "Dy": 0.02}, "lowest_empty_state_shares": {"O": 0.49, "Si": 0.08, "Hf": 0.0, "Ag": 0.42, "Dy": 0.0}, "threshold_shift_V": -1.484, "largest_force_left_eV_per_angstrom": 0.14, "dopants": {"Ag": {"effective_coordination_number": 3.32, "oxygen_bond_angstrom": 2.331, "share_of_its_oxygens_on_Si": 0.54, "share_of_its_oxygens_on_Hf": 0.38}, "Dy": {"effective_coordination_number": 4.64, "oxygen_bond_angstrom": 2.231, "share_of_its_oxygens_on_Si": 0.33, "share_of_its_oxygens_on_Hf": 0.72}}, "Si_O_Si_bridges": 44, "oxygens_on_one_Si": 8, "O_O_bonds": 0}, "structure_from_the_learned_potentials": {"cell_angstrom": [10.5, 10.5, 29.0], "elements": "O Si O Si O O O O O O Si O Si O O O O Si O Si O O O Si O O Si O O O O Si Si Si O O Si O Si O O O O O O O Si Si Si O Si O Si Si O Si O O O O Si O Si Si O O O O O O Si O O Hf O O O O O O O Hf O O Hf O O Hf Hf Hf Hf O O O O O Hf O O O O O Hf O Hf Hf Hf O Hf O Hf Hf O O O Hf O Hf Hf O O O O Hf O O O O O O Hf O O Hf O O Hf O O Hf Hf O O O O O O Ag O Ag Ag Dy O Dy Dy Ag Dy O O O", "tags": "1000110001011011010110111001100111110001110011100010011110000100000001001121121222111222111222112121122121211221121121122122122221122211211222111111111111111111", "positions_angstrom": [[1.206, 2.999, 10.417], [8.499, 0.38, 6.538], [6.005, 5.307, 8.131], [9.253, 5.872, 7.073], [6.956, 2.114, 12.151], [6.948, 3.726, 10.046], [2.183, 1.842, 8.319], [8.112, 10.235, 7.982], [0.698, 2.908, 6.399], [6.257, 8.985, 9.393], [9.8, 2.844, 7.246], [9.886, 6.088, 10.796], [0.973, 1.733, 9.419], [5.594, 0.103, 7.512], [5.549, 4.438, 12.159], [8.935, 0.651, 11.06], [1.512, 9.627, 7.988], [6.492, 8.502, 10.911], [10.091, 1.973, 8.582], [9.113, 7.297, 9.964], [4.361, 4.177, 9.876], [7.318, 10.379, 5.526], [6.629, 1.003, 9.841], [4.08, 4.608, 11.446], [4.359, 2.96, 16.005], [7.854, 5.862, 6.241], [1.434, 7.113, 6.224], [3.004, 3.643, 12.154], [2.872, 8.191, 9.931], [1.994, 0.681, 5.959], [9.397, 4.352, 7.612], [10.165, 10.073, 11.077], [1.464, 3.081, 12.074], [3.418, 1.673, 16.294], [9.545, 6.279, 13.545], [5.153, 7.848, 11.471], [5.011, 2.874, 6.324], [5.503, 6.865, 6.023], [4.252, 7.87, 6.031], [7.685, 7.402, 10.761], [10.454, 9.682, 12.608], [0.864, 0.374, 10.288], [9.069, 6.907, 8.337], [4.816, 9.271, 5.315], [9.855, 8.725, 10.169], [3.357, 6.085, 11.433], [6.929, 3.698, 11.68], [2.5, 8.381, 8.38], [2.096, 2.129, 6.715], [8.59, 2.023, 6.516], [3.518, 7.744, 11.4], [5.71, 4.23, 5.742], [5.738, 3.947, 9.007], [9.639, 5.302, 12.271], [8.255, 4.443, 12.182], [7.352, 0.793, 11.286], [0.415, 4.296, 12.442], [1.685, 7.072, 7.844], [0.053, 6.23, 6.106], [9.991, 10.393, 6.232], [1.025, 9.971, 6.458], [6.861, 9.82, 11.847], [6.66, 10.376, 8.694], [6.28, 5.552, 6.53], [3.852, 8.416, 7.498], [5.303, 1.534, 5.442], [3.381, 3.003, 6.289], [5.571, 2.79, 7.868], [1.128, 8.597, 5.629], [0.997, 3.775, 16.234], [5.718, 0.02, 5.889], [2.946, 6.941, 5.538], [1.268, 2.598, 19.729], [8.244, 9.322, 18.303], [6.482, 9.225, 21.865], [9.822, 8.099, 17.859], [4.538, 8.34, 16.379], [6.479, 3.978, 21.866], [1.269, 1.709, 12.816], [8.232, 3.652, 23.677], [8.231, 8.904, 23.678], [4.729, 5.092, 22.16], [1.465, 7.687, 19.063], [1.084, 0.042, 19.962], [9.971, 1.424, 19.586], [9.98, 9.226, 21.861], [1.238, 1.21, 23.625], [8.23, 10.341, 22.152], [1.207, 4.006, 18.221], [2.909, 1.259, 19.499], [8.267, 4.072, 18.474], [9.983, 1.252, 21.67], [4.732, 1.21, 23.624], [2.978, 3.979, 21.867], [8.118, 2.613, 19.849], [6.708, 2.92, 17.642], [4.732, 10.34, 22.152], [4.746, 0.15, 20.011], [1.229, 3.65, 23.685], [9.971, 5.292, 18.103], [5.272, 5.482, 15.889], [6.481, 6.502, 21.675], [2.98, 7.756, 23.256], [4.576, 0.543, 16.532], [2.98, 2.503, 23.252], [4.963, 4.304, 17.353], [9.981, 2.506, 23.253], [10.0, 0.212, 17.843], [1.027, 9.309, 17.85], [1.226, 8.903, 23.679], [1.23, 5.091, 22.159], [10.04, 6.752, 19.481], [6.574, 8.156, 18.052], [2.983, 1.256, 21.664], [8.408, 0.021, 19.988], [3.07, 6.419, 19.567], [4.726, 3.65, 23.68], [6.452, 6.742, 19.582], [4.794, 9.432, 17.968], [9.984, 3.975, 21.866], [8.224, 1.213, 23.622], [1.224, 5.344, 20.016], [1.237, 6.463, 23.628], [1.229, 10.342, 22.151], [8.235, 5.334, 20.065], [2.985, 6.506, 21.672], [2.979, 9.23, 21.87], [9.98, 6.502, 21.675], [8.232, 6.462, 23.63], [9.864, 2.776, 17.993], [6.262, 1.649, 19.554], [6.479, 1.253, 21.666], [4.732, 8.9, 23.678], [6.482, 7.754, 23.257], [4.544, 2.584, 19.202], [6.588, 0.246, 18.134], [9.981, 7.758, 23.254], [4.841, 5.382, 20.052], [4.506, 7.814, 19.326], [6.479, 2.505, 23.25], [8.232, 5.092, 22.157], [4.731, 6.459, 23.634], [1.042, 9.409, 15.798], [7.612, 9.47, 16.071], [3.061, 5.016, 18.05], [2.354, 1.218, 15.18], [2.855, 8.612, 12.543], [0.004, 7.785, 14.833], [6.734, 5.492, 18.003], [10.467, 5.064, 15.061], [1.414, 5.292, 9.658], [6.272, 7.336, 16.039], [8.27, 7.834, 19.793], [1.833, 10.181, 13.697], [0.153, 1.773, 16.06], [8.912, 9.973, 14.326], [6.799, 1.156, 16.109], [8.704, 1.66, 15.263], [2.413, 2.043, 17.585], [2.876, 10.048, 18.252]]}, "structure_after_r2SCAN": {"cell_angstrom": [10.5, 10.5, 29.0], "elements": "O Si O Si O O O O O O Si O Si O O O O Si O Si O O O Si O O Si O O O O Si Si Si O O Si O Si O O O O O O O Si Si Si O Si O Si Si O Si O O O O Si O Si Si O O O O O O Si O O Hf O O O O O O O Hf O O Hf O O Hf Hf Hf Hf O O O O O Hf O O O O O Hf O Hf Hf Hf O Hf O Hf Hf O O O Hf O Hf Hf O O O O Hf O O O O O O Hf O O Hf O O Hf O O Hf Hf O O O O O O Ag O Ag Ag Dy O Dy Dy Ag Dy O O O", "tags": "1000110001011011010110111001100111110001110011100010011110000100000001001121121222111222111222112121122121211221121121122122122221122211211222111111111111111111", "positions_angstrom": [[1.162, 3.01, 10.444], [8.499, 0.38, 6.538], [6.005, 5.307, 8.131], [9.253, 5.872, 7.073], [7.067, 2.07, 12.136], [6.958, 3.707, 10.026], [2.183, 1.842, 8.319], [8.112, 10.235, 7.982], [0.698, 2.908, 6.399], [6.263, 8.973, 9.352], [9.8, 2.844, 7.246], [9.906, 6.102, 10.778], [0.98, 1.778, 9.417], [5.594, 0.103, 7.512], [5.559, 4.33, 12.142], [8.98, 0.496, 11.035], [1.512, 9.627, 7.988], [6.521, 8.474, 10.86], [10.091, 1.973, 8.582], [9.177, 7.306, 9.937], [4.36, 4.101, 9.864], [7.318, 10.379, 5.526], [6.673, 0.997, 9.838], [4.093, 4.5, 11.446], [5.248, 2.919, 15.429], [7.854, 5.862, 6.241], [1.434, 7.113, 6.224], [2.99, 3.564, 12.132], [2.903, 8.135, 9.912], [1.994, 0.681, 5.959], [9.397, 4.352, 7.612], [10.292, 10.016, 10.963], [1.406, 3.137, 12.105], [4.143, 1.728, 15.598], [9.424, 6.369, 13.508], [5.242, 7.658, 11.312], [5.011, 2.874, 6.324], [5.503, 6.865, 6.023], [4.252, 7.87, 6.031], [7.779, 7.466, 10.743], [10.808, 9.589, 12.393], [0.95, 0.397, 10.224], [9.069, 6.907, 8.337], [4.816, 9.271, 5.315], [9.978, 8.705, 10.022], [3.376, 5.978, 11.367], [6.969, 3.658, 11.664], [2.5, 8.381, 8.38], [2.096, 2.129, 6.715], [8.59, 2.023, 6.516], [3.615, 7.612, 11.331], [5.71, 4.23, 5.742], [5.738, 3.947, 9.007], [9.614, 5.364, 12.275], [8.279, 4.438, 12.133], [7.408, 0.735, 11.271], [0.455, 4.437, 12.405], [1.685, 7.072, 7.844], [0.053, 6.23, 6.106], [9.991, 10.393, 6.232], [1.025, 9.971, 6.458], [6.804, 9.797, 11.806], [6.66, 10.376, 8.694], [6.28, 5.552, 6.53], [3.852, 8.416, 7.498], [5.303, 1.534, 5.442], [3.381, 3.003, 6.289], [5.571, 2.79, 7.868], [1.128, 8.597, 5.629], [1.604, 3.865, 15.572], [5.718, 0.02, 5.889], [2.946, 6.941, 5.538], [1.978, 2.636, 19.046], [8.895, 9.442, 17.685], [7.165, 9.284, 21.221], [10.515, 8.207, 17.244], [5.312, 8.305, 15.717], [7.162, 4.037, 21.222], [1.079, 1.825, 12.914], [8.915, 3.711, 23.033], [8.915, 8.962, 23.034], [5.413, 5.151, 21.516], [2.127, 7.769, 18.51], [1.732, 0.094, 19.296], [10.616, 1.544, 18.962], [10.664, 9.285, 21.217], [1.921, 1.269, 22.981], [8.913, 10.4, 21.508], [1.91, 4.057, 17.558], [3.648, 1.335, 18.847], [8.952, 4.16, 17.849], [10.667, 1.31, 21.026], [5.415, 1.269, 22.98], [3.661, 4.038, 21.223], [8.811, 2.713, 19.237], [7.367, 3.048, 17.096], [5.415, 10.399, 21.508], [5.45, 0.225, 19.387], [1.912, 3.709, 23.041], [10.645, 5.409, 17.442], [5.936, 5.5, 15.243], [7.164, 6.561, 21.031], [3.663, 7.815, 22.612], [5.191, 0.503, 15.846], [3.663, 2.562, 22.608], [5.656, 4.406, 16.756], [10.664, 2.564, 22.609], [10.587, 0.335, 17.277], [1.694, 9.489, 17.449], [1.909, 8.962, 23.035], [1.914, 5.149, 21.515], [10.714, 6.828, 18.864], [7.248, 8.244, 17.471], [3.666, 1.315, 21.02], [9.012, 0.14, 19.373], [3.744, 6.475, 18.928], [5.41, 3.709, 23.036], [7.125, 6.832, 18.956], [5.494, 9.455, 17.249], [10.667, 4.034, 21.222], [8.907, 1.272, 22.978], [1.895, 5.382, 19.351], [1.92, 6.521, 22.984], [1.913, 10.401, 21.507], [8.912, 5.419, 19.416], [3.668, 6.565, 21.028], [3.662, 9.289, 21.226], [10.663, 6.561, 21.031], [8.916, 6.521, 22.986], [10.544, 2.898, 17.386], [6.957, 1.708, 18.956], [7.162, 1.311, 21.022], [5.415, 8.958, 23.034], [7.165, 7.813, 22.613], [5.219, 2.644, 18.569], [7.238, 0.366, 17.49], [10.664, 7.817, 22.61], [5.531, 5.433, 19.378], [5.159, 7.853, 18.657], [7.162, 2.564, 22.606], [8.916, 5.151, 21.513], [5.414, 6.518, 22.99], [1.626, 9.77, 15.385], [8.217, 9.527, 15.573], [3.737, 5.088, 17.381], [3.189, 1.41, 14.366], [3.064, 8.471, 12.508], [0.259, 7.901, 14.864], [7.432, 5.631, 17.318], [10.584, 5.191, 14.968], [1.486, 5.372, 9.811], [7.078, 7.282, 15.463], [8.963, 7.921, 19.165], [2.238, 10.242, 13.396], [0.728, 1.861, 15.401], [9.376, 10.038, 13.939], [7.3, 1.42, 15.542], [9.218, 1.874, 14.789], [3.136, 2.096, 16.876], [3.595, 10.092, 17.664]]}, "notes_on_the_results": {"known_limit": "Where our DFT code holds a lanthanide's 4f shell in the core, it uses pslibrary's PAW files with an added f projector. That projector was set by agreement with VASP, so a repeat in VASP isn't wholly independent. "}, "run_times": ["melt and quench of 2 cells with the learned potential PET-MAD, 64 runs (160 atoms): 2,062 to 4,887 s each on 4 vCPUs (AMD EPYC, Intel Xeon).", "r²SCAN relaxation in our DFT code, 120 runs (160 atoms): 135 to 909 s each on 16 vCPUs (AMD EPYC, Intel Xeon).", "HSE06 single point in our DFT code, 3 runs (160 atoms): 547 to 818 s each on 16 vCPUs (AMD EPYC)."]}